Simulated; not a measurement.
{"material": "amorphous C₈₆H₁₄ at 2.165 g/cm³", "family": "covalent amorphous films", "design": {"base": "C", "second": "H", "second_percent": 14, "third": null, "third_percent": 0, "fourth": null, "fourth_percent": 0, "packing": 68}, "nominal_atomic_percent": {"C": 86.0, "H": 14.0}, "method": "Learned potentials (NEPs) cooled 6 melts of about 114 atoms (starting temperature 4000 K) at 35 to 560 K/ps, at the design's density. Of several coolings of each, the amorphous one of lowest energy was annealed by the learned potential PET-MAD. The amorphous ones were 4 from NEP89. r²SCAN+rVV10 then relaxed each glass's atoms at 0 K. Springs hindered gas molecules from forming while it was hot, and where there is Si they also hinder any O from bonding to C or H. The density is an input. So fast a quench leaves far more dangling bonds than a real film has, and the composition may really crystallise or unmix. VASP then calculated the cells in r²SCAN+rVV10 at one k-point, without spin. A cell counts as relaxed if no force is over 0.15 eV/Å. A learned potential proposes how the ions follow a strain or a field, and directions in which it slides are pinned. That can leave one cell's modulus a fifth too high. The moduli are Voigt's averages, an upper bound. Neighbours are counted within 0.4 Å of the sum of their covalent radii but not across four-membered rings, and their means are over the atoms other than hydrogen. The mean bond length averages each kind of bond's median, and leaves out bonds to hydrogen. The formation energy is from the elements' crystals and molecules, whose runs had their own cutoff and k-meshes, with no correction. The electrons' responses are plain r²SCAN's. The spectrum is of independent electrons on a finer mesh, with the empty bands raised by HSE06's shift. The index is at 633 nm, from ε∞ in a finite field, with that spectrum's dispersion. A defect's absorption can pull a cell's index below √ε∞.", "check_against_measurements": {"summary": "Against measurements on deposited films, at their measured densities, this method's mean error, and its root-mean-square error in a change, were: Young's modulus 15% high and 31% (9 cases, and 4 with no value); index 31% high and 76% (10 cases, and 7 with no value); dielectric constant κ 4% low and 23% (13 cases, and 1 with no value). Over amorphous materials of all sorts, they were 1% high and 2% for 50 bond lengths, and 1% high and 13% for 53 coordination numbers. The index did no better than predicting no change. No formation energy or thermal conductivity was compared.", "properties": {"Young's modulus": {"bar": "missed, with an error in a change of 31%, against a bar of 22% and 143% for predicting no change", "least_change_taken_as_resolved": "37%"}, "dielectric constant κ": {"bar": "missed, with an error in a change of 23%, against a bar of 15% and 40% for predicting no change", "least_change_taken_as_resolved": "27%"}, "mean bond length": {"bar": "missed, with an error in a change of 2.7% among films, against a bar of 2% and 22% for predicting no change", "least_change_taken_as_resolved": "4%"}, "mean coordination number": {"bar": "missed, with an error in a change of 13% (15% among films), against a bar of 10% and 69% for predicting no change", "least_change_taken_as_resolved": "17%"}}, "failed": {"refractive index": "an error in a change of 76%, against a bar of 3.5% and 18% for predicting no change"}}, "density_g_per_cm3": {"mean": 2.165, "standard_error": 0.0, "cells": 4}, "youngs_modulus_gpa": {"mean": 232.958, "standard_error": 4.049, "cells": 4}, "mean_coordination": {"mean": 3.141, "standard_error": 0.031, "cells": 4}, "mean_bond_length_angstrom": {"mean": 1.438, "standard_error": 0.006, "cells": 4}, "formation_energy_ev_per_atom": {"mean": 0.422, "standard_error": 0.016, "cells": 4}, "pressure_gpa": {"mean": 3.112, "standard_error": 0.955, "cells": 4}, "reuss_lower_bound_on_youngs_modulus_gpa": 170.042, "neighbours": {"C": {"C": {"number": 2.977, "median_distance_angstrom": 1.438}, "H": {"number": 0.164, "median_distance_angstrom": 1.085}}, "H": {"C": {"number": 1.0, "median_distance_angstrom": 1.085}}}, "notes_on_the_results": {"remarks": ["2 of the 6 melts ended with crystallites or stacked layers, and are left out.", "Cell 1 gave no response to a field. Its ε∞ was very uneven or far too large, as a level in the gap can make it, and is left out.", "Cell 3 gave no response to a field. The electrons didn't reach self-consistency.", "Cell 4 gave no response to a field. Its gap in r²SCAN is under 0.25 eV, which is too narrow for a finite field.", "HSE06's highest filled and lowest empty levels at Γ, which may be a defect's, lie 0.44, 0.79, 0.65 eV apart in the cells. It puts the six levels on each side of the gap 0.51 eV further apart, on average, than r²SCAN does."]}, "run_times": ["melt and quenches on learned NEPs in LAMMPS, and an anneal on PET-MAD-S 1.6, 6 runs (113 to 114 atoms): 3,423 to 3,689 s each on 4 vCPUs (Intel Xeon).", "r²SCAN+rVV10 relaxation in VASP, 4 runs (113 to 114 atoms): 318 to 892 s each on 16 vCPUs (AMD EPYC, Intel Xeon).", "r²SCAN response to a field in VASP (113 atoms): 1,201 s on 16 vCPUs (Intel Xeon).", "r²SCAN+rVV10 force constants in VASP (113 atoms): 445 s on 16 vCPUs (Intel Xeon).", "r²SCAN+rVV10 elastic constants in VASP, 4 runs (113 to 114 atoms): 475 to 1,004 s each on 16 vCPUs (AMD EPYC, Intel Xeon).", "HSE06 levels in VASP, 3 runs (113 to 114 atoms): 48 to 90 s each on 16 vCPUs (AMD EPYC, Intel Xeon).", "r²SCAN optical spectrum in VASP, 3 runs (113 to 114 atoms): 226 to 279 s each on 16 vCPUs (Intel Xeon).", "r²SCAN response to a field in VASP, with no result, 2 runs: 42 to 1,676 s each on 16 vCPUs (AMD EPYC, Intel Xeon)."]}